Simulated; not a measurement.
{"formula": "SnGe2O6", "space_group": "C2/c", "property": "Mössbauer parameters", "of": {"nucleus": "119Sn"}, "method": {"name": "r²SCAN", "program": "dft", "known_error": "In our tests its isomer shifts missed 27 measured ones by 0.12 mm/s on average, and its splittings were typically a quarter off, and too large for tin(II)."}, "notes": ["The parameters are for atoms at rest. Velocities are for the γ ray of 23.87 keV. The splitting has the sign of eQVzz, for the excited level's tabulated quadrupole moment Q of −132 mb (Stone, IAEA, INDC(NDS)-0833, 2021).", "The isomer shift is against CaSnO₃ or SnO₂, from the density at the nucleus by a straight line that is fitted to the measured shifts of 27 sites. How well it ranks similar crystals hasn't been tested.", "Spin–orbit coupling is left out, which can move the gradients at and beside Sn. In our tests it moved some heavy elements' by next to nothing, and Bi's in Bi₂Se₃ by over half.", "The remaining notes are on the crystal's structure and ground state.", "The gap in r²SCAN is typically 20 to 30% too narrow, by our tests."], "values": {"sites": {"Sn": {"isomer_shift_mm_per_s": 0.02, "quadrupole_splitting_mm_per_s": 0.55, "Vzz_1e21_V_per_m2": -6.35, "asymmetry": 0.54, "Vzz_axis": "at 36° to its shortest bond (to O)"}}}, "structure": {"cell": {"a": 9.997, "b": 9.059, "c": 5.605, "beta": 109.52}, "sites": [["Sn", "4e", 0, 0.1014, 0.25], ["Ge", "8f", 0.1981, 0.4127, 0.2431], ["O", "8f", 0.1124, 0.0701, 0.6366], ["O", "8f", 0.1307, 0.4911, 0.4616], ["O", "8f", 0.1508, 0.2291, 0.2041]], "relaxed_in": "r²SCAN", "starting_structure": "a calculated one from the Alexandria database"}, "ground_state": {"method": "r²SCAN", "program": "dft", "energy_above_hull_meV_per_atom": 78, "magnetic_order": "none"}, "notes_on_the_results": {"notes": ["By Löwdin's projections, Sn's valence shell holds 0.80 s and 1.40 p electrons, of which the p orbital along the axis of Vzz holds 0.48 electrons, and the two across it 0.46 each on average. These counts move charge from anions to cations, so they compare only between sites with like neighbours, and to about 0.03 electron. In our tests an imbalance of under 0.2 electron followed the gradient poorly. In a few test crystals an s electron was worth about +3.6 mm/s of shift, and a p electron −0.4.", "The remaining notes are on the crystal's structure and ground state.", "The crystal's relaxation began in space group P2_1/c with 36 atoms in the primitive cell, and ended within 0.03 Å of the higher symmetry of space group C2/c."]}, "run_times": {"this_property": ["r²SCAN single point with electric field gradients (18 atoms, 168 k-points): 8 s on 16 vCPUs (AMD EPYC).", "r²SCAN single point (18 atoms, 168 k-points): 9 s on 16 vCPUs (AMD EPYC).", "Together these used 4.5 vCPU-minutes."]}}